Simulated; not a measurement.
{"formula": "Tl2MoBr4Cl2", "space_group": "C2/m", "property": "effective masses", "method": {"name": "r²SCAN+U+rVV10 without spin–orbit coupling or phonons, as the bare bands' conductivity masses, averaged over each edge's carriers at 300 K", "program": "The DFT code and BoltzTraP2 26.3.1", "known_error": "We have no test on magnets, whose masses depend strongly on the functional and the U."}, "notes": ["A carrier's mass is the harmonic mean over directions.", "The distance to the next band is the least at one k-point, among the states within 0.1 eV of the edge.", "Spin–orbit coupling on its heavy atoms can change the masses markedly.", "The moments are held in their order, which a real crystal may have lost at 300 K. Another order, even of nearly the same energy, can halve or double a heavy mass.", "Values are capped at 50 mₑ. A heavier mass is only rough, and the interpolation's noise can make it far too light.", "These masses can depend strongly on the U, and with the same U two codes differed by a quarter in one of our tests. Real carriers in such a crystal may hop as small polarons, which are left out.", "The remaining notes are on the crystal's structure and ground state.", "r²SCAN+U+rVV10 can choose the wrong magnetic order, or give one to a crystal that really has none.", "With a U, an order of the d orbitals can distort a crystal far more than it really does."], "caution": "The crystal's structure or ground state is in some doubt; see the notes after the results.", "values": {"electron_mass_mₑ": 1.4, "electron_masses_by_direction_mₑ": {"at 19° from a": 0.81, "at 19° from the normal to the ab plane": 1.2, "along b": "over 50"}, "electron_density_of_states_mass_mₑ": 2.1, "effective_density_of_conduction_states_at_300_K_per_cm3": 7.9e+19, "distance_to_the_next_conduction_band_of_its_spin_eV": 1.3, "hole_mass_mₑ": 1.4, "hole_masses_by_direction_mₑ": {"at 22° from the normal to the ab plane": 0.92, "at 4° from [10−1]": 1.1, "along b": 4.2}, "hole_density_of_states_mass_mₑ": 1.4, "effective_density_of_valence_states_at_300_K_per_cm3": 4.4e+19, "distance_to_the_next_valence_band_of_its_spin_eV": 0.02}, "structure": {"cell": {"a": 10.046, "b": 10.905, "c": 6.884, "beta": 136.5}, "sites": [["Tl", "4h", 0, 0.2639, 0.5], ["Mo", "2a", 0, 0, 0], ["Br", "4g", 0, 0.2382, 0], ["Br", "4i", 0.2005, 0, 0.9039], ["Cl", "4i", 0.288, 0, 0.4916]], "relaxed_in": "r²SCAN+U+rVV10 (U = 2.7 eV on Mo)", "starting_structure": "a calculated one from the Alexandria database"}, "ground_state": {"method": "r²SCAN+U+rVV10", "program": "dft", "energy_above_hull_meV_per_atom": 18, "magnetic_order": "antiferromagnetic"}, "notes_on_the_results": {"notes": ["Electrons: 0.81 mₑ at 19° from a, 1.19 at 19° from the normal to the ab plane and 340 along b, with a harmonic mean of 1.45. Their density-of-states mass, with all bands and valleys, is 2.14 mₑ. At the edge's own wavevector, the next band of its spin lies 1.34 eV higher. Among the states within 0.1 eV of the edge, that vertical distance falls to about 1.30 eV.", "The magnetic cell is twice as large as the crystal's primitive cell. That folds the bands, so the next band can be the same one, brought from another wavevector.", "The remaining notes are on the crystal's structure and ground state.", "The gap in r²SCAN+U+rVV10 may be too narrow, but a U on Mo or W can also open a gap in a crystal that is really a metal."]}, "run_times": {"this_property": ["r²SCAN+U+rVV10 single point with band energies, 6 runs (18 atoms, 72 k-points, spin-polarised): from 15 s (bands at 50 k-points) to 2.7 min (bands at 320 k-points) on 16 vCPUs, summing to 5.4 min.", "BoltzTraP2, band interpolation and Boltzmann transport (18 atoms, 10 bands, 621 irreducible k-points): 28 s on 4 vCPUs (AMD EPYC).", "Together these used 88 vCPU-minutes."]}}